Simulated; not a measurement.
{"formula": "Sr3TeO6", "space_group": "P2_1/c", "property": "electric field gradients and quadrupole couplings", "method": {"name": "r²SCAN", "program": "dft", "known_error": "In our tests on 74 crystals, 83 quadrupole couplings of various elements lay typically 10% from the measured ones, and within 25% four times in five, though small ones can be far off."}, "notes": ["The gradients are for atoms at rest. Vzz is the tensor's principal value of largest size. A coupling is the size of eQVzz/h, for the isotope's tabulated quadrupole moment Q (Stone, IAEA, INDC(NDS)-0833, 2021). A site's number counts its element's sites in the structure's order.", "Spin–orbit coupling is left out, which can move the gradients at and beside Te. In our tests it moved some heavy elements' by next to nothing, and Bi's in Bi₂Se₃ by over half.", "The remaining notes are on the crystal's structure and ground state.", "The gap in r²SCAN is typically 20 to 30% too narrow, by our tests."], "caution": "Some of these results are doubtful; see the notes after them.", "structure": {"cell": {"a": 5.866, "b": 6.054, "c": 10.222, "beta": 124.85}, "sites": [["Sr", "2a", 0, 0, 0], ["Sr", "4e", 0.2605, 0.047, 0.7476], ["Te", "2d", 0.5, 0, 0.5], ["O", "4e", 0.185, 0.0423, 0.2816], ["O", "4e", 0.2768, 0.6779, 0.0433], ["O", "4e", 0.3895, 0.2374, 0.0602]], "relaxed_in": "r²SCAN", "starting_structure": "a calculated one from the Materials Project"}, "values": {"sites": {"Sr1": {"Vzz_1e21_V_per_m2": -2.34, "asymmetry": 0.68, "isotope": "87Sr", "quadrupole_coupling_size_MHz": 17.2, "highest_NQR_line_MHz": 2.76}, "Sr2": {"Vzz_1e21_V_per_m2": -5.25, "asymmetry": 0.26, "isotope": "87Sr", "quadrupole_coupling_size_MHz": 38.7, "highest_NQR_line_MHz": 6.42}, "Te": {"Vzz_1e21_V_per_m2": -1.05, "asymmetry": 0.89}, "O1": {"Vzz_1e21_V_per_m2": 10.3, "asymmetry": 0.06, "Vzz_axis": "towards a neighbouring Te", "isotope": "17O", "quadrupole_coupling_size_MHz": 6.38, "highest_NQR_line_MHz": 1.91}, "O2": {"Vzz_1e21_V_per_m2": 9.97, "asymmetry": 0.19, "Vzz_axis": "towards a neighbouring Te", "isotope": "17O", "quadrupole_coupling_size_MHz": 6.17, "highest_NQR_line_MHz": 1.84}, "O3": {"Vzz_1e21_V_per_m2": 10.2, "asymmetry": 0.21, "Vzz_axis": "towards a neighbouring Te", "isotope": "17O", "quadrupole_coupling_size_MHz": 6.32, "highest_NQR_line_MHz": 1.88}}}, "ground_state": {"method": "r²SCAN", "program": "dft", "energy_above_hull_meV_per_atom": 6, "magnetic_order": "none"}, "notes_on_the_results": {"notes": ["By Löwdin's projections, O1's p orbital along the axis of Vzz holds 1.50 electrons, and the two across it 1.77 each on average; O2's p orbital along the axis of Vzz holds 1.50 electrons, and the two across it 1.77 each on average; O3's p orbital along the axis of Vzz holds 1.50 electrons, and the two across it 1.77 each on average. These counts move charge from anions to cations, so they compare only between sites with like neighbours, and to about 0.03 electron. In our tests such counts followed large changes of a gradient, but not always those of about 10%.", "Where the asymmetry is near 1, Vzz's sign and axis say little.", "The remaining notes are on the crystal's structure and ground state.", "The crystal lies 6 meV per atom above another structure of this formula, a measured one (COD 8104520) in space group P-1."]}, "run_times": {"this_property": ["r²SCAN single point with electric field gradients (20 atoms, 140 k-points): 8 s on 16 vCPUs (AMD EPYC).", "r²SCAN single point (20 atoms, 140 k-points): 11 s on 16 vCPUs (AMD EPYC).", "Together these used 5.1 vCPU-minutes."]}}